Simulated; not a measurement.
{"formula": "CrNiSi", "space_group": "Pnma", "property": "electric field gradients and quadrupole couplings", "method": {"name": "r²SCAN", "program": "our DFT code", "known_error": "In our tests on 74 crystals, none a known magnet or with a U, 83 quadrupole couplings lay typically 10% from the measured ones, but small ones can be far off, and in four salts with nearly degenerate d orbitals Fe's Mössbauer splittings were mostly 1.6 to 3 times too large."}, "notes": ["The gradients are for atoms at rest. Vzz is the tensor's principal value of largest size. A coupling is the size of eQVzz/h, for the isotope's tabulated quadrupole moment Q (Stone, IAEA, INDC(NDS)-0833, 2021).", "The gradient at Ni is less sure than the known error says. In our repeats of gradients over 0.3 × 10²¹ V/m² that passed our other checks, our DFT code's and VASP's sizes differed by over a quarter at 17 of 48 sites of Ni and 12 of 44 of Ir, against 4% of all others.", "The remaining notes are on the crystal's structure and ground state.", "r²SCAN can give a metal moments that are too large, or that the real one lacks, and can choose the wrong order.", "r²SCAN's large moments on Cr made several metals' volumes over 5% too large in our tests."], "caution": "Some of these results are doubtful; see the notes after them.", "structure": {"cell": {"a": 5.879, "b": 3.684, "c": 6.808}, "sites": [["Cr", "4c", 0.0178, 0.25, 0.1774], ["Ni", "4c", 0.1541, 0.25, 0.5624], ["Si", "4c", 0.2741, 0.25, 0.8769]], "relaxed_in": "r²SCAN", "starting_structure": "a calculated one from the Materials Project"}, "values": {"sites": {"Cr": {"Vzz_1e21_V_per_m2": -1.39, "asymmetry": 0.24, "isotope": "53Cr", "quadrupole_coupling_size_MHz": 5.06, "highest_NQR_line_MHz": 2.55}, "Ni": {"Vzz_1e21_V_per_m2": -2.1, "asymmetry": 0.68, "isotope": "61Ni", "quadrupole_coupling_size_MHz": 8.24, "highest_NQR_line_MHz": 4.42}, "Si": {"Vzz_1e21_V_per_m2": 1.77, "asymmetry": 0.62}}}, "ground_state": {"method": "r²SCAN", "program": "our DFT code", "energy_above_hull_meV_per_atom": 0, "magnetic_order": "antiferromagnetic"}, "notes_on_the_results": {"notes": ["By Löwdin's projections, Cr's d orbitals hold 5.09 electrons, and dxy + dx²−y² − (dxz + dyz)/2 − dz² is −0.02, with z along the axis of Vzz. These counts move charge from anions to cations, so they compare only between sites with like neighbours, and to about 0.03 electron. A positive imbalance makes Vzz more positive, but uneven p orbitals, which aren't counted, often outweigh it.", "At Ni and Si, a coarser mesh of k-points may change the gradient by up to a quarter, or by 0.04 × 10²¹ V/m² where it is small.", "The gradients are those of the magnetic state, whose order, uneven filling of the orbitals or slight distortion can give a site a gradient or an asymmetry that the structure's symmetry forbids. Where it makes a site's atoms differ, the largest is given. Vzz runs from −1.39 to −1.02 at Cr, from −2.10 to +1.33 at Ni and from +1.53 to +1.77 at Si. An NQR line leaves out the hyperfine field of that order, which would split it.", "The remaining notes are on the crystal's structure and ground state.", "In its magnetic order, a distortion shifts atoms by up to 0.02 Å, which is averaged out in the structure that is given."]}, "run_times": {"this_property": ["Our DFT code, r²SCAN single point with electric field gradients, 2 runs (24 atoms, spin-polarised): 1.9 min (294 k-points) and 3.8 min (616 k-points) on 16 vCPUs (AMD EPYC).", "Our DFT code, r²SCAN single point (24 atoms, 294 k-points, spin-polarised): 2.6 min on 16 vCPUs (AMD EPYC).", "Together these used 2.2 vCPU-hours."]}}